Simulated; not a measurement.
{"formula": "Li2AgCrF8", "space_group": "Cmmm", "property": "magnetic ground state among collinear orders", "method": {"name": "r²SCAN+U (U = 1 eV on Cr)", "program": "dft", "known_error": "On oxides and halides with a U in our tests, it told rightly whether a magnet has a net moment or is an antiferromagnet in 158 of 184, missed measured ordered moments by 0.3 μB on average, and gave an order to 10 of 11 that really have none. Its competing phases and elements may have used any of our builds. Put on one zero, their energies agreed within 0.13 meV per atom in nine of ten, but about one magnetic run in fifty ended in another state."}, "notes": ["The moments are spins alone, and a site's is that within a sphere whose radius is about 0.4 of its atom's shortest bond.", "A label such as F1 counts that element's sites, in the structure's order."], "caution": "Some of these results are doubtful; see the notes after them.", "structure": {"cell": {"a": 6.48, "b": 6.424, "c": 6.605}, "sites": [["Li", "4k", 0, 0, 0.2361], ["Ag", "2b", 0.5, 0, 0], ["Cr", "2c", 0.5, 0, 0.5], ["F", "4g", 0.1879, 0, 0], ["F", "4h", 0.2231, 0, 0.5], ["F", "8n", 0, 0.3022, 0.2977]], "relaxed_in": "r²SCAN+U (U = 1 eV on Cr)", "starting_structure": "a calculated one from the Alexandria database"}, "values": {"magnetic_order": "antiferromagnetic", "kind_of_order_is_decided_in_this_method": true, "net_moment_μB_per_formula_unit": 0.0, "site_moments_μB": {"Ag": [0.52, -0.52], "Cr": [1.61, -1.61], "F1": [0.11, -0.11]}, "list_of_orders": [{"order": "the ground state's order (spins opposed in all of the Ag–Cr pairs at 3.29 Å and half of the Ag–Ag pairs at 4.57 Å)", "energy_meV_per_magnetic_atom": -51}, {"order": "spins opposed in all of the Ag–Cr pairs at 3.29 Å and all of the Ag–Ag pairs at 4.57 Å", "energy_meV_per_magnetic_atom": -43}, {"order": "Ag opposed to Cr (spins opposed in all of the Ag–Cr pairs at 3.29 Å and none of the Ag–Ag pairs at 4.57 Å)", "energy_meV_per_magnetic_atom": -43}, {"order": "parallel spins", "energy_meV_per_magnetic_atom": 0}]}, "ground_state": {"method": "r²SCAN+U", "program": "dft", "energy_above_hull_meV_per_atom": 33}, "notes_on_the_results": {"notes": ["By their coarse meshes of k-points, the list's energies can be several meV off.", "Spins are opposed in all of the Ag–Cr pairs at 3.30 Å and in half of the Ag–Ag pairs at 4.56 Å.", "This is the lowest state found from 14 collinear starts. The list's distances and energies, per Ag or Cr atom, are from rougher runs with fewer k-points, on the structure relaxed from parallel spins. With the two compared states relaxed and with the full k-points, this state lies 53 meV per Ag or Cr atom below parallel spins. The list leaves out further states, from −31 up.", "The electrons with a U may settle in several states, and this is the lowest that a search found in this cell.", "The crystal has moments on Ag, which has no U, and in our tests on such compounds the gap in r²SCAN+U was typically a third of HSE06's."]}}